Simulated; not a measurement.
{"material": "amorphous Si₅₅B₃₆Zr₉ oxide", "nominal_atomic_percent": {"B": 12.77, "O": 64.54, "Si": 19.5, "Zr": 3.19}, "how_its_cells_were_made": "The learned potential PET-MAD-S 1.6 cooled 6 melts of about 100 atoms (starting temperature 4200 to 4500 K) at 120 K/ps, with its pressure corrected to DFT's, to 45% of their starting temperature, and then to 300 K in a few ps. VASP, in r²SCAN+rVV10 without spin, then relaxed each glass's atoms and volume at 0 K. Springs kept the hot anions from pairing. So fast a quench leaves more disorder than a real glass has, and the composition may really crystallise or unmix.", "cell": "Number 6 of 6. One cell's values scatter about the glass's.", "atoms_in_the_cell": {"B": 12, "O": 64, "Si": 20, "Zr": 3}, "structure": {"method": "A learned potential's quench, last relaxed in r²SCAN+rVV10 by our DFT code.", "cubic_cell_side_angstrom": 11.34, "positions_angstrom": {"B": [[2.37, 4.53, 7.64], [5.66, 1.18, 1.51], [4.47, 5.63, 6.81], [1.45, 6.53, 2.37], [10.88, 10.56, 8.54], [9.45, 4.4, 11.2], [2.85, 0.21, 4.24], [3.26, 2.16, 8.2], [4.87, 0.2, 7.65], [2.65, 9.71, 0.53], [1.1, 10.07, 4.91], [8.51, 3.31, 6.86]], "O": [[6.61, 0.86, 4.54], [1.24, 5.88, 1.19], [8.53, 8.67, 4.64], [6.92, 1.73, 1.59], [9.98, 0.26, 8.35], [8.03, 4.28, 7.66], [7.31, 9.25, 1.88], [2.34, 10.64, 5.09], [0.86, 7.5, 7.79], [4.54, 1.92, 1.42], [5.31, 10.96, 6.5], [8.97, 5.59, 0.45], [3.31, 5.51, 7.53], [9.35, 0.52, 11.02], [0.38, 6.16, 10.06], [6.81, 6.46, 1.73], [5.86, 9.45, 10.91], [4.98, 4.9, 2.9], [10.04, 6.06, 8.04], [5.41, 11.14, 1.51], [10.96, 1.1, 2.15], [10.45, 9.83, 9.66], [1.06, 4.85, 7.86], [1.92, 4.13, 10.61], [2.02, 0.95, 3.36], [11.3, 2.03, 4.6], [6.53, 6.36, 4.38], [4.37, 6.23, 0.71], [9.34, 4.37, 9.82], [4.06, 1.3, 7.51], [7.75, 10.47, 9.42], [9.76, 3.42, 6.29], [0.24, 2.08, 9.93], [4.17, 0.41, 4.12], [7.66, 2.29, 6.5], [0.58, 10.19, 7.74], [8.73, 2.36, 4.14], [0.5, 6.56, 3.35], [5.5, 6.29, 7.39], [4.52, 5.11, 5.55], [7.58, 6.36, 9.08], [6.17, 4.16, 0.59], [2.65, 7.16, 2.55], [6.19, 8.56, 8.47], [10.04, 6.64, 5.33], [7.79, 7.35, 6.72], [5.25, 11.03, 8.86], [7.91, 4.23, 2.43], [10.0, 8.73, 6.88], [2.86, 8.39, 0.17], [4.87, 8.54, 1.86], [9.19, 6.53, 2.91], [6.41, 3.57, 4.62], [10.45, 4.42, 3.94], [2.75, 3.22, 7.52], [10.86, 4.11, 0.31], [2.43, 10.08, 1.85], [1.63, 1.91, 0.58], [2.9, 10.78, 11.05], [5.8, 9.63, 4.35], [2.95, 1.95, 9.53], [8.76, 3.11, 0.36], [0.13, 10.72, 4.19], [0.89, 8.87, 5.51]], "Si": [[0.78, 5.11, 11.21], [5.94, 9.61, 1.16], [5.66, 5.0, 4.39], [6.74, 7.15, 7.92], [0.34, 0.86, 3.55], [10.07, 3.06, 4.74], [8.75, 5.31, 8.68], [9.24, 10.96, 9.7], [7.37, 3.24, 1.24], [0.26, 6.14, 8.43], [9.09, 7.84, 5.9], [6.25, 9.87, 9.39], [5.53, 5.4, 1.46], [8.27, 5.72, 1.88], [10.42, 6.04, 3.9], [7.3, 2.26, 4.92], [1.72, 2.53, 10.39], [5.48, 11.09, 4.91], [0.28, 8.77, 7.0], [3.65, 7.57, 1.32]], "Zr": [[3.0, 0.63, 1.31], [6.96, 8.21, 3.6], [10.59, 1.88, 0.34]]}}, "density": {"method": "The volume that VASP's r²SCAN+rVV10 gave after the learned potential's quench.", "known_error": "It was 4% from the measured density (root mean square) in 45 oxide glasses and dense films.", "g_per_cm3": 2.26}, "thermal_conductivity": {"method": "Calculated by the harmonic theory of Allen and Feldman, in r²SCAN+rVV10 without spin, by our plane-wave PAW DFT code. That relaxed the cell's atoms again at its volume, to 0.003 eV/Å, and found its force constants by perturbation theory, at 500 eV and Γ. They were interpolated to 4×4×4 wavevectors, with the long-ranged forces of the Born charges. A mode's diffusivity sums its couplings to the others by the heat flux, and we gave that sum's delta function a Gaussian's standard deviation of 1.7 meV, which is four spacings of the lower half of the modes. The modes have Bose–Einstein statistics, and the structure is frozen at every temperature. Anharmonicity, the long free paths of sound waves, any electrons' heat and a film's interfaces are left out.", "known_error": "It usually reads low, and it failed its check on films. For about 55 bulk oxide glasses at room temperature, it gave a median 0.8 of the measured value, and 0.65 to 1.1 for eight in ten. About a quarter of those were measured as diffusivities, which we multiplied by our own heat capacities. For 19 oxide and nitride films the median was 0.8 too, but that range was 0.5 to 1.6, and it predicted the changes between one laboratory's films no better than assuming none. In–Zn and In–Ga–Zn oxides read 0.45 to 0.75, and no oxide of Hf or Zr could be checked. Other temperatures are nearly unchecked, and the cold values can be much lower still, as Si₃N₄'s was at 100 K.", "at_300_k_w_per_m_k": 0.638, "along_x_y_and_z_at_300_k_w_per_m_k": [0.655, 0.676, 0.585], "by_temperature_w_per_m_k": {"100 K": 0.326, "150 K": 0.443, "200 K": 0.528, "250 K": 0.59, "300 K": 0.638, "400 K": 0.706, "500 K": 0.751, "600 K": 0.781}}, "dielectric_response": {"method": "Perturbation theory in r²SCAN+rVV10 by our DFT code, on a shifted 2×2×2 mesh, with the ions' part from the harmonic modes at Γ. One soft mode can dominate that part in a cell.", "known_error": "These weren't themselves checked against measurements. In 356 oxide cells both constants were a median 2% above those of a method in VASP, whose static constant erred by about 25% against measured oxides. That one was 1.6 to 1.8 times too high for five of nine films with much La or Zr, and only 0.4 to 0.6 of the four highest measured constants, those of Nb₂O₅, SrTa₂O₆, LaLuO₃ and a bismuth borate.", "electronic_dielectric_constant": 2.23, "static_dielectric_constant": 4.17, "mean_born_charges_e": {"B": 2.21, "O": -1.62, "Si": 3.23, "Zr": 4.08}}, "run_times": ["r²SCAN+rVV10 relaxation, perturbation theory with a field and Allen–Feldman sums in our DFT code (99 atoms): 453 s on 16 vCPUs (AMD EPYC)."]}